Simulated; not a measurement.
{"formula": "Fe4N", "space_group": "Pm-3m", "property": "Bader charges", "method": {"name": "r²SCAN, with Bader's analysis of the density", "program": "our DFT code", "known_error": "In our tests on over 100 crystals, our DFT code's and VASP's mean charges of an element differed by 0.01 e in the median, and by about 0.3 e at most, in perchlorates, where our DFT code's match a calculation with all the electrons."}, "notes": ["Sites are numbered by element in the order of the structure's list, and are given only where an element's atoms differ by 0.05 e or more.", "A Bader charge is not an oxidation state: in a salt it's usually smaller, and in an alloy it also counts how the atoms share the space.", "Our own script averages the atoms' charges, and gives any maximum of the density on a bond between two like atoms of a non-metal or metalloid to those atoms.", "Electrons between the atoms, as in an electride, count as an atom's unless the density has a maximum there.", "The remaining notes are on the crystal's structure and ground state.", "r²SCAN can give a metal moments that are too large, or that the real one lacks, and can choose the wrong order."], "values": {"mean_charges_e": {"Fe": 0.39, "N": -1.55}, "charges_of_unlike_sites_e": {"Fe1": 0.14, "Fe2": 0.47}, "mean_basin_volumes_Å3": {"Fe": 11.5, "N": 8.3}}, "structure": {"cell": {"a": 3.791}, "sites": [["Fe", "1a", 0, 0, 0], ["Fe", "3c", 0, 0.5, 0.5], ["N", "1b", 0.5, 0.5, 0.5]], "relaxed_in": "r²SCAN", "starting_structure": "a calculated one from the Materials Project"}, "ground_state": {"method": "r²SCAN", "program": "our DFT code", "energy_above_hull_meV_per_atom": 20, "magnetic_order": "ferromagnetic"}, "run_times": {"this_property": ["Our DFT code, r²SCAN single point with Bader charges (5 atoms, 1,458 k-points, spin-polarised): 25 s on 4 vCPUs (Intel Xeon)."]}}